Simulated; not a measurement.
{"formula": "Fe3V2W(PO4)6", "space_group": "R3", "property": "magnetic ground state among collinear orders", "method": {"name": "r²SCAN+U (U = 2.5 eV on Fe, 1 eV on V and 3 eV on W)", "program": "dft", "known_error": "On oxides and halides with a U in our tests, it told rightly whether a magnet has a net moment or is an antiferromagnet in 158 of 184, missed measured ordered moments by 0.3 μB on average, and gave an order to 10 of 11 that really have none. Its competing phases and elements may have used any of our builds. Put on one zero, their energies agreed within 0.13 meV per atom in nine of ten, but about one magnetic run in fifty ended in another state."}, "notes": ["The moments are spins alone, and a site's is that within a sphere whose radius is about 0.4 of its atom's shortest bond. That holds only a third to three quarters of a 4d or 5d ion's spin.", "A label such as Fe1 counts that element's sites, in the structure's order.", "The values with spin–orbit coupling rest on a further run, with no atom moved and the spins started along c. All the others leave it out.", "The gap in r²SCAN+U may be too narrow, but a U on Mo or W can also open a gap in a crystal that is really a metal.", "The magnetic orders were compared without spin–orbit coupling, which is strong on W, and can change which is lowest."], "caution": "Some of these results are doubtful; see the notes after them.", "values": {"magnetic_order": "ferrimagnetic", "kind_of_order_is_decided_in_this_method": true, "net_moment_μB_per_formula_unit": 4.0, "magnetisation_T": 0.11, "site_moments_μB": {"Fe1": -3.99, "Fe2": 4.0, "Fe3": 3.99, "V1": -2.24, "V2": 2.28, "W": -0.43, "O3": 0.05, "O4": 0.08, "O5": -0.08, "O6": 0.07, "O7": -0.04, "O8": 0.05}, "with_spin_orbit": {"sizes_of_spin_moments_μB": {"Fe": 4.0, "V": 2.26, "W": 0.41}, "net_spin_moment_μB_per_formula_unit": 4.05}, "without_it_on_the_same_k_points": {"sizes_of_spin_moments_μB": {"Fe": 4.0, "V": 2.26, "W": 0.43}, "net_spin_moment_μB_per_formula_unit": 4.0}, "list_of_orders": [{"order": "the ground state's order (spins opposed in all of the Fe1–V2 pairs at 2.98 Å, all of the Fe1–Fe2 pairs at 4.36 Å, all of the Fe3–W pairs at 4.38 Å and none of the Fe2–V2 pairs at 4.98 Å)", "energy_meV_per_magnetic_atom": -44}, {"order": "spins opposed in all of the Fe1–V2 pairs at 2.98 Å, none of the Fe1–Fe2 pairs at 4.36 Å, all of the Fe3–W pairs at 4.38 Å and none of the Fe2–V2 pairs at 4.98 Å", "energy_meV_per_magnetic_atom": -41}, {"order": "spins opposed in all of the Fe1–V2 pairs at 2.98 Å, all of the Fe1–Fe2 pairs at 4.36 Å, all of the Fe3–W pairs at 4.38 Å and 2/3 of the Fe2–V2 pairs at 4.98 Å", "energy_meV_per_magnetic_atom": -41}, {"order": "Fe and W opposed to V (spins opposed in all of the Fe1–V2 pairs at 2.98 Å, none of the Fe1–Fe2 pairs at 4.36 Å, none of the Fe3–W pairs at 4.38 Å and all of the Fe2–V2 pairs at 4.98 Å)", "energy_meV_per_magnetic_atom": -35}, {"order": "Fe opposed to V and W (spins opposed in all of the Fe1–V2 pairs at 2.98 Å, none of the Fe1–Fe2 pairs at 4.36 Å, all of the Fe3–W pairs at 4.38 Å and all of the Fe2–V2 pairs at 4.98 Å)", "energy_meV_per_magnetic_atom": -32}, {"order": "Fe and V opposed to W (spins opposed in none of the Fe1–V2 pairs at 2.98 Å, none of the Fe1–Fe2 pairs at 4.36 Å, all of the Fe3–W pairs at 4.38 Å and none of the Fe2–V2 pairs at 4.98 Å)", "energy_meV_per_magnetic_atom": -10.2}, {"order": "parallel spins", "energy_meV_per_magnetic_atom": 0}]}, "structure": {"cell": {"a": 8.618, "c": 20.6}, "sites": [["Fe", "3a", 0, 0, 0], ["Fe", "3a", 0, 0, 0.2128], ["Fe", "3a", 0, 0, 0.4996], ["V", "3a", 0, 0, 0.3567], ["V", "3a", 0, 0, 0.8572], ["W", "3a", 0, 0, 0.7128], ["P", "9b", 0.005, 0.7113, 0.1054], ["P", "9b", 0.0365, 0.3689, 0.271], ["O", "9b", 0.0095, 0.198, 0.667], ["O", "9b", 0.0134, 0.8318, 0.7772], ["O", "9b", 0.0203, 0.1856, 0.2824], ["O", "9b", 0.1366, 0.668, 0.8338], ["O", "9b", 0.1413, 0.6741, 0.711], ["O", "9b", 0.1439, 0.4665, 0.2123], ["O", "9b", 0.1665, 0.4827, 0.5982], ["O", "9b", 0.1673, 0.6843, 0.0983]], "relaxed_in": "r²SCAN+U (U = 2.5 eV on Fe, 1 eV on V and 3 eV on W)", "starting_structure": "a calculated one from the Alexandria database"}, "ground_state": {"method": "r²SCAN+U", "program": "dft", "energy_above_hull_meV_per_atom": 61}, "notes_on_the_results": {"notes": ["By their coarse meshes of k-points, the list's energies can be several meV off.", "Spins are opposed in all of the Fe1–V2 pairs at 2.94 Å and in all of the Fe3–V1 pairs at 2.94 Å.", "This is the lowest state found from 89 collinear starts. The list's distances and energies, per Fe or V or W atom, are from rougher runs with fewer k-points, on the structure relaxed from parallel spins. With the two compared states relaxed and with the full k-points, this state lies 52 meV per Fe or V or W atom below parallel spins. The list leaves out further states, from −41 up.", "The electrons with a U may settle in several states, and this is the lowest that a search found in this cell.", "The ground state's band edges weren't searched for again with spin–orbit coupling, so its gap with that may be too wide."]}}